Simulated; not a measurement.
{"formula": "Zn3WN4", "space_group": "Pmn2_1", "property": "second-order optical susceptibility", "method": {"name": "r²SCAN perturbation theory to third order, for the electrons at low frequency with the ions held", "program": "The DFT code, with our own scripts for the figures over directions", "known_error": "In our tests on 17 crystals with gaps over 1.5 eV in r²SCAN, a main entry was typically 15% from the one measured with infrared light and at worst 3 times it, in NaNO₂, and small entries were far rougher."}, "notes": ["The response has local fields but no excitons, and keeps r²SCAN's own gap, which is about 3.1 eV on its k-mesh, though a mesh can miss the band edges.", "d is half of χ⁽²⁾, in Voigt's notation with x, y and z along a, b and c. Symmetry, and Kleinman's at low frequency, gives the entries that aren't listed, and all change sign in the inverted crystal.", "A powder's d is Kurtz and Perry's root mean square over orientations, which ignores phase matching. The largest d is a size, without its sign.", "The values leave out spin–orbit coupling.", "The remaining notes are on the crystal's structure and ground state.", "The gap in r²SCAN is typically 20 to 30% too narrow, by our tests."], "structure": {"cell": {"a": 6.514, "b": 5.635, "c": 5.308}, "sites": [["Zn", "2a", 0, 0.1676, 0], ["Zn", "4b", 0.2486, 0.3324, 0.4992], ["W", "2a", 0, 0.83, 0.4999], ["N", "2a", 0, 0.1433, 0.6162], ["N", "2a", 0, 0.8292, 0.1496], ["N", "4b", 0.2366, 0.6735, 0.6158]], "relaxed_in": "r²SCAN", "starting_structure": "a calculated one from the Materials Project"}, "values": {"powder_d_pm_per_V": 11.5, "largest_d_with_pump_and_harmonic_polarised_alike_pm_per_V": 18.0, "light_polarised_for_that_d": "along c", "d_pm_per_V": {"d33": -18.0, "d32": 11.4, "d31": 11.3}, "refractive_indices_for_light_polarised": {"along a": 2.505, "along b": 2.477, "along c": 2.572}, "miller_ratio_pm_per_V": 0.075}, "ground_state": {"method": "r²SCAN", "program": "dft", "energy_above_hull_meV_per_atom": 0, "magnetic_order": "none"}, "notes_on_the_results": {"notes": ["Miller's ratio is the powder's d over the cube of the mean linear susceptibility. The run bounds its own numerical error at 0.41 pm/V in an entry of d."]}, "run_times": {"this_property": ["r²SCAN DFPT Raman tensors and χ⁽²⁾ with their ground state (16 atoms, 3×3×3 k-mesh, 6×6×6 k-mesh for the field's response in a reduced basis): 9.3 min on 16 vCPUs (Intel Xeon)."]}}